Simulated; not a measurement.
{"title": "On bare bixbyite In₂O₃(111), one In atom takes 3 Cl and then 2 PEt₃", "sort": "ligand addition", "process": "A model of a step in thermal atomic layer etching. Materials and reagents are varied systematically, so this pair needn't be a known or workable etch.", "surface": "bare bixbyite In₂O₃(111). The reacting atom is one of the top In atoms, chosen for its low coordination. It starts with 5 O as neighbours.", "notation": "Each energy is that of its equation's right side less the left, so it's negative where energy is released. What isn't in square brackets is a gas. PEt₃ is triethylphosphine.", "series": [{"series": "On oxides, a metal atom takes 3 Cl and then 2 PEt₃", "what_changes": "the surface", "here": "bare bixbyite In₂O₃(111)"}, {"series": "On the (111) face of a bixbyite oxide, a metal atom takes 3 Cl and then 2 PEt₃", "what_changes": "the compound", "here": "In₂O₃"}, {"series": "On bare bixbyite In₂O₃(111), one In atom takes 3 Cl and then 2 of a neutral base", "what_changes": "the ligand", "here": "PEt₃"}, {"series": "On bare bixbyite In₂O₃(111), one In atom takes 3 Cl and then one PEt₃ after another", "what_changes": "their number", "here": 2}], "method": {"slab": "The slab was cut from the bulk crystal, with 3 trilayers, of which the lowest is held. Its back is bare and relaxed. For this record DFT relaxed all but the 40 held atoms of the slab's 120 (In₄₈O₇₂), in a periodic cell of 14.32 by 14.32 Å at 120° (1.78 nm²) that is 27.5 Å high.", "dft": "Plane-wave PAW DFT in our DFT code, with a cutoff of 570 eV (around which the plane waves fade out), the Γ point alone, Gaussian smearing of 0.02 eV and a dipole correction. Each gas is one molecule in a box, at the same cutoff. Structures were converged on r²SCAN+rVV10's own forces, to 0.03 eV/Å unless a doubt says otherwise, by our optimiser, in which a learned potential only chooses the next point. Each energy is then a single point with a search for lower electronic states, magnetic ones included. The values in HSE06-D3(BJ), rev-vdW-DF2, RPBE and ωB97M-V are such single points on r²SCAN+rVV10's structures, and not those methods' own minima or saddles. RPBE has no dispersion term, so can put a state that dispersion binds, as it does a large adsorbed molecule, far too high.", "search": "Each changed surface was searched with the potential PET-MAD-S 1.6, learned from r²SCAN without spin, with D3(BJ) added, in 480 to 1056 relaxations from random starts, short hot dynamics, ligands placed anew, hops of anions and hops of protons. Only forms in which every ligand is whole and bonded to the reacting atom, and no other metal atom has moved by over 1.6 Å, were counted. Those counts include a deeper search, from new starts and with more moves of anions, for the surface with 3 Cl and 1 PEt₃ on its In atom and 3 H on its O atoms, the surface with 3 Cl and 2 PEt₃ on its In atom and 3 H on its O atoms and the surface without its In atom and with 3 H in its place. Some of its starts had the Cl and OH where other ligands' searches had put them. The vacancy was also searched without the limit on moves, which gained 0.1 eV at most. More starts were then made from these states' forms and their relatives' (with other ligands, or more or fewer, on this slab or a like one), and most were first relaxed and ranked with a second learned potential. Such a start led DFT to the given form of [the surface with 3 Cl and 1 PEt₃ on its In atom and 3 H on its O atoms] and [the surface with 3 Cl and 2 PEt₃ on its In atom and 3 H on its O atoms]. This record's counts and times leave out that ranking, and the starts that weren't kept. Molecules' shapes and spins were searched with the learned potential OrbMol-v2. DFT relaxed the lowest one or few of each, and its own lowest is given. A lower form may exist.", "crystal": "The bulk crystal is In₂O₃ in the space group Ia-3, relaxed in r²SCAN+rVV10, with a 3×3×3 mesh of k-points."}, "known_errors": ["This sort of step hasn't been checked against measurements on surfaces.", "A search with twice the effort and another seed led DFT to a form of one of the changed surfaces over 0.1 eV lower in 11 of 46 repeated cases (by up to 1.33 eV). Those repeats were made without any deeper search. On halides, slabs with 1.5 to 2.1 times the atoms changed 12 cases' energies by 0.076 eV on average (2.1% of their mean size), and by at most 0.22. VASP, on the same structures and where it found the same total moments, changed 26 cases' energies by 0.035 eV on average (1.3% of their mean size), and by at most 0.18. A finer k-mesh changed 24 cases' energies by 0.007 eV on average (0.2% of their mean size), and by at most 0.08.", "With two or more ligands on the atom, one search alone can miss a far lower form. ", "Molecules and crystals passed our check of the changes between like cases, against measured or tabulated enthalpies, which include the vibrations that these energies lack. r²SCAN+rVV10's mean errors, with their shares of the enthalpies' mean size, were 0.17 eV (5%) for 19 sublimations of halides, 0.10 eV (9%) for 13 gaseous dimers and adducts, 0.31 eV (33%) for 9 gas reactions that each exchange two to four F for Cl (half of it from InF₃ alone) and 0.33 eV (35%) for 4 reactions that form gaseous acetylacetonates. In the first two groups its values mostly lie above the enthalpies. On r²SCAN+rVV10's structures the four shares were 4, 8, 50 and 52% in HSE06-D3(BJ); 11, 10, 39 and 46% in rev-vdW-DF2; 43, 42, 41 and 53% in RPBE; 4, 5, 35 and 24% in ωB97M-V.", "Energies are electronic ones, extrapolated to no smearing, with no zero-point, thermal or entropy terms and no spin–orbit coupling. They hold for this slab and coverage, and the slab's size wasn't varied for this case.", "These are differences between minima. No barrier was calculated, nor any decomposition of the ligands, and each gas is the one written molecule, though some would condense or form larger ones."], "values": [{"quantity": "energy to take up the last ligand", "definition": "[the surface with 3 Cl and 1 PEt₃ on its In atom and 3 H on its O atoms] + PEt₃ → [the surface with 3 Cl and 2 PEt₃ on its In atom and 3 H on its O atoms]", "eV": {"r²SCAN+rVV10": -0.46, "HSE06-D3(BJ)": -0.58, "rev-vdW-DF2": -0.46, "RPBE": 0.47, "ωB97M-V": -0.33}, "agreement": "The 4 methods with dispersion agree on the sign, and span 0.25 eV, or 54% of r²SCAN+rVV10's value. RPBE, without dispersion, has the opposite sign to r²SCAN+rVV10."}, {"quantity": "energy for the atom to leave with its ligands", "definition": "[the surface with 3 Cl and 2 PEt₃ on its In atom and 3 H on its O atoms] → [the surface without its In atom and with 3 H in its place] + InCl₃(PEt₃)₂", "eV": {"r²SCAN+rVV10": 3.03, "HSE06-D3(BJ)": 3.11, "rev-vdW-DF2": 2.42, "RPBE": -0.26, "ωB97M-V": 3.14}, "agreement": "The 4 methods with dispersion agree on the sign, and span 0.72 eV, or 24% of r²SCAN+rVV10's value. RPBE, without dispersion, has the opposite sign to r²SCAN+rVV10."}, {"quantity": "energy of the whole removal from this site", "definition": "[the starting surface] + 3 HCl + 2 PEt₃ → [the surface without its In atom and with 3 H in its place] + InCl₃(PEt₃)₂", "eV": {"r²SCAN+rVV10": -4.09, "HSE06-D3(BJ)": -4.25, "rev-vdW-DF2": -3.72, "RPBE": -2.95, "ωB97M-V": -3.97}, "agreement": "The 4 methods with dispersion agree on the sign, and span 0.53 eV, or 13% of r²SCAN+rVV10's value. RPBE, without dispersion, has the same sign as r²SCAN+rVV10."}, {"quantity": "energy of the whole removal from the bulk crystal", "definition": "[one In atom's share of the bulk crystal] + 3 HCl + 2 PEt₃ → InCl₃(PEt₃)₂ + 1.5 H₂O", "eV": {"r²SCAN+rVV10": -2.86, "HSE06-D3(BJ)": -3.1, "rev-vdW-DF2": -2.8, "RPBE": -2.64, "ωB97M-V": -2.79}, "agreement": "The 4 methods with dispersion agree on the sign, and span 0.31 eV, or 11% of r²SCAN+rVV10's value. RPBE, without dispersion, has the same sign as r²SCAN+rVV10."}], "notes": ["In the search for the surface with 3 Cl and 1 PEt₃ on its In atom and 3 H on its O atoms, the learned potential met a form 1.32 eV below the given one, in which a ligand broke up or bonded to another atom than a metal's, and which DFT didn't calculate. That form was passed over, so the state may be metastable.", "With 3 Cl and 1 PEt₃, 1 Cl lies under the surface, and no way there was calculated. So that state's energy isn't that of binding on top.", "With 3 Cl and 1 PEt₃, 2 of the surface's own O have changed site. That state's energy includes this, on which the methods can differ much.", "In the search for the surface with 3 Cl and 2 PEt₃ on its In atom and 3 H on its O atoms, the learned potential met a form 0.68 eV below the given one, in which a ligand broke up or bonded to another atom than a metal's, and which DFT didn't calculate. That form was passed over, so the state may be metastable.", "With 3 Cl and 2 PEt₃, the In atom has moved 5.4 Å from its site, and is already partly removed."], "states": {"about": "All of these are r²SCAN+rVV10's, unless a key names another method. An atom's number is its place in the cell, and a bonded neighbour is any atom within about 1.3 times the sum of the covalent radii. A slab's gap and edges are those of the whole thin slab at its k-points, surface states and underside included, so they aren't the material's own. Where a molecule has no bound empty level, its LUMO is a state of its box. The dipole is the whole cell's, and is positive where its positive end is on top. Numbers differ from state to state. Positions are those of the reacting atom, its ligands and their bonded neighbours, or of the atoms around a vacancy, with the vacuum along +z.", "each": [{"state": "the starting surface", "formula": "In₄₈O₇₂", "bonded_neighbours_Å": {"In107": "O116 2.10, O78 2.13, O109 2.13, O110 2.15, O89 2.30"}, "bonds_that_tie_it_to_the_surface_Å": {"In107": [2.1, 2.13, 2.13, 2.15, 2.3]}, "bader_charges_e": {"In107": 1.91}, "gap_eV": {"r²SCAN+rVV10": 1.42, "HSE06-D3(BJ)": 2.39}, "band_edges_from_the_vacuum_eV": {"r²SCAN+rVV10": {"highest_filled": -6.51, "lowest_empty": -5.09}, "HSE06-D3(BJ)": {"highest_filled": -7.19, "lowest_empty": -4.8}}, "dipole_e_Å": 0.0, "positions_Å": "O78 5.51 3.12 10.99; O89 3.23 4.23 12.35; In107 5.17 3.21 13.09; O109 6.97 2.15 13.48; O110 5.53 5.29 13.48; O116 3.66 1.83 13.58"}, {"state": "the surface with 3 Cl and 1 PEt₃ on its In atom and 3 H on its O atoms", "formula": "In₄₈PC₆H₁₈O₇₂Cl₃", "other_starts_relaxed_by_dft_lie_higher_by_eV": [0.67, 0.67, 0.72, 0.89, 0.94, 0.95], "bonded_neighbours_Å": {"In107": "O116 2.08, O110 2.10, O89 2.29, Cl126 2.66, Cl124 2.93, P127 2.67", "H121": "O78 0.96", "H122": "O120 0.96", "H123": "O109 0.96"}, "bonds_that_tie_it_to_the_surface_Å": {"In107": [2.08, 2.1, 2.29]}, "ligands'_bonds_to_metal_atoms_Å": ["Cl: Cl124–In99 2.76, Cl124–In106 2.63, Cl124–In107 2.93", "Cl: Cl125–In102 2.77, Cl125–In105 2.80, Cl125–In107 3.15", "Cl: Cl126–In55 2.64, Cl126–In60 2.64, Cl126–In63 3.01, Cl126–In107 2.66", "PEt₃: P127–In107 2.67"], "rise_from_its_starting_place_Å": 0.84, "bader_charges_e": {"In107": 1.74, "Cl124": -0.67, "Cl125": -0.71, "Cl126": -0.69, "P127": 1.63, "sum over the ligands": -1.78}, "gap_eV": {"r²SCAN+rVV10": 1.47, "HSE06-D3(BJ)": 2.43}, "dipole_e_Å": 1.01}, {"state": "the surface with 3 Cl and 2 PEt₃ on its In atom and 3 H on its O atoms", "formula": "In₄₈P₂C₁₂H₃₃O₇₂Cl₃", "other_starts_relaxed_by_dft_lie_higher_by_eV": [0.1, 0.16, 0.16, 0.19], "bonded_neighbours_Å": {"In107": "O113 2.14, Cl124 2.56, Cl125 2.62, Cl126 2.88, P127 2.67, P149 2.68", "H121": "O109 1.00", "H122": "O110 0.97", "H123": "O116 0.97"}, "bonds_that_tie_it_to_the_surface_Å": {"In107": [2.14]}, "ligands'_bonds_to_metal_atoms_Å": ["Cl: Cl124–In107 2.56", "Cl: Cl125–In99 2.68, Cl125–In107 2.62", "Cl: Cl126–In96 2.82, Cl126–In97 2.95, Cl126–In107 2.88", "PEt₃: P127–In107 2.67", "PEt₃: P149–In107 2.68"], "rise_from_its_starting_place_Å": 2.59, "bader_charges_e": {"In107": 1.52, "Cl124": -0.69, "Cl125": -0.68, "Cl126": -0.71, "P127": 1.61, "P149": 1.62, "sum over the ligands": -1.44}, "gap_eV": {"r²SCAN+rVV10": 1.49, "HSE06-D3(BJ)": 2.47}, "band_edges_from_the_vacuum_eV": {"r²SCAN+rVV10": {"highest_filled": -4.51, "lowest_empty": -3.02}, "HSE06-D3(BJ)": {"highest_filled": -5.22, "lowest_empty": -2.74}}, "dipole_e_Å": 1.98, "positions_Å": "In96 5.42 -2.84 12.62; In97 9.18 -3.29 12.65; In99 7.18 0.02 12.87; In107 5.52 -1.50 15.68; O109 6.98 2.18 13.26; O110 5.51 5.56 13.58; O113 5.30 -0.90 13.63; O116 3.58 1.71 13.61; H121 6.46 2.56 12.50; H122 5.48 4.64 13.28; H123 4.25 2.25 13.15; Cl124 3.70 -3.25 15.28; Cl125 7.82 -0.26 15.45; Cl126 7.10 -3.70 14.70; P127 4.37 0.66 16.73; C128 4.52 0.83 18.55; C129 5.95 1.04 19.04; C130 5.25 2.13 16.09; C131 4.54 3.46 16.31; C132 2.58 0.82 16.45; C133 1.75 -0.29 17.08; H134 3.89 1.67 18.84; H135 4.07 -0.06 19.00; H136 6.01 0.92 20.13; H137 6.65 0.33 18.58; H138 6.31 2.04 18.80; H139 6.24 2.11 16.57; H140 5.44 1.96 15.03; H141 3.60 3.48 15.76; H142 4.33 3.65 17.37; H143 5.16 4.27 15.93; H144 2.28 1.81 16.84; H145 2.40 0.83 15.38; H146 1.84 -0.32 18.17; H147 2.02 -1.26 16.66; H148 0.70 -0.13 16.83; P149 6.31 -2.91 17.82; C150 5.36 -2.53 19.33; C151 3.87 -2.81 19.18; C152 6.12 -4.72 17.64; C153 6.36 -5.52 18.91; C154 8.05 -2.60 18.34; C155 9.13 -3.16 17.43; H156 5.54 -1.48 19.58; H157 5.79 -3.11 20.15; H158 3.32 -2.51 20.07; H159 3.44 -2.29 18.32; H160 3.68 -3.88 19.02; H161 5.12 -4.88 17.23; H162 6.81 -5.02 16.85; H163 7.35 -5.34 19.34; H164 6.29 -6.59 18.69; H165 5.61 -5.31 19.69; H166 8.15 -1.52 18.43; H167 8.14 -3.01 19.36; H168 9.05 -4.24 17.30; H169 9.09 -2.70 16.44; H170 10.12 -2.94 17.85"}, {"state": "PEt₃", "formula": "PC₆H₁₅", "other_starts_relaxed_by_dft_lie_higher_by_eV": [0.1], "bader_charges_e": {"P1": 1.51}}, {"state": "the surface without its In atom and with 3 H in its place", "formula": "In₄₇H₃O₇₂", "other_starts_relaxed_by_dft_lie_higher_by_eV": [0.07, 0.17], "bonded_neighbours_Å": {"H120": "O108 1.00", "H121": "O109 0.97", "H122": "O115 0.96", "O108": "H120 1.00, In106 2.19, In99 2.20", "O78": "In60 2.15, In55 2.18, In63 2.21", "O89": "In102 2.10, In105 2.11, In63 2.19", "O109": "H121 0.97, In104 2.14, In102 2.18", "O115": "H122 0.96, In93 2.16, In105 2.16"}, "gap_eV": {"r²SCAN+rVV10": 1.46, "HSE06-D3(BJ)": 2.44}, "dipole_e_Å": 0.03, "positions_Å": "O78 5.58 3.09 11.04; O89 3.15 4.25 12.43; O108 6.95 2.18 13.29; O109 5.50 5.57 13.58; O115 3.37 1.67 13.91; H120 6.40 2.57 12.55; H121 5.46 4.63 13.36; H122 4.22 2.13 13.91"}, {"state": "InCl₃(PEt₃)₂", "formula": "InP₂C₁₂H₃₀Cl₃", "other_starts_relaxed_by_dft_lie_higher_by_eV": [0.07], "bonded_neighbours_Å": {"In1": "Cl3 2.43, Cl2 2.47, Cl4 2.47, P27 2.62, P5 2.63"}, "bader_charges_e": {"In1": 1.49, "Cl2": -0.69, "Cl3": -0.68, "Cl4": -0.69, "P5": 1.64, "P27": 1.67}, "homo_lumo_gap_eV": {"r²SCAN+rVV10": 4.63, "HSE06-D3(BJ)": 5.29}, "positions_Å": "In1 9.93 11.13 9.44; Cl2 10.83 10.59 7.21; Cl3 7.61 11.85 9.52; Cl4 11.13 10.99 11.60; P5 10.97 13.54 9.26; C6 10.81 14.35 7.63; C7 9.46 14.12 6.95; C8 12.77 13.51 9.60; C9 13.54 12.43 8.85; C10 10.37 14.73 10.52; C11 8.97 15.28 10.28; H12 11.02 15.42 7.76; H13 11.61 13.94 7.01; H14 8.63 14.46 7.57; H15 9.32 13.06 6.74; H16 9.42 14.67 6.00; H17 13.16 14.51 9.37; H18 12.86 13.37 10.68; H19 14.61 12.52 9.07; H20 13.40 12.49 7.77; H21 13.22 11.44 9.17; H22 11.11 15.54 10.58; H23 10.42 14.18 11.47; H24 8.68 15.92 11.12; H25 8.24 14.49 10.19; H26 8.94 15.90 9.38; P27 9.28 8.60 9.65; C28 8.90 8.06 11.35; C29 7.75 8.84 11.98; C30 7.80 8.24 8.64; C31 7.28 6.81 8.71; C32 10.58 7.47 9.05; C33 11.95 7.76 9.67; H34 9.82 8.23 11.93; H35 8.71 6.98 11.35; H36 7.58 8.50 13.00; H37 7.96 9.91 12.00; H38 6.82 8.70 11.42; H39 7.04 8.96 8.94; H40 8.08 8.51 7.61; H41 8.03 6.08 8.39; H42 6.41 6.69 8.06; H43 6.97 6.55 9.73; H44 10.27 6.44 9.25; H45 10.62 7.61 7.97; H46 12.28 8.76 9.42; H47 11.93 7.68 10.76; H48 12.69 7.05 9.30"}, {"state": "HCl", "formula": "HCl", "bonded_neighbours_Å": {"H1": "Cl2 1.28"}, "bader_charges_e": {"H1": 0.29, "Cl2": -0.29}}, {"state": "H₂O", "formula": "H₂O", "bonded_neighbours_Å": {"H1": "O2 0.96"}, "bader_charges_e": {"H1": 0.57, "O2": -1.14}}]}, "run_times": ["r²SCAN+rVV10 relaxation in our DFT code, with the learned potential PET-MAD choosing the steps, 25 runs (120 to 170 atoms): 43 to 1,204 s each on 16 vCPUs (AMD EPYC, AMD EPYC 9755, Intel Xeon).", "r²SCAN+rVV10 single point in our DFT code, with a search for lower electronic states, 25 runs (120 to 170 atoms): 70 to 435 s each on 16 vCPUs (AMD EPYC, AMD EPYC 9755, Intel Xeon, Intel Xeon 6975P-C).", "search for low forms with the learned potential PET-MAD and D3(BJ), 25 runs (122 to 170 atoms): 722 to 8,213 s each on 16 vCPUs (AMD EPYC, Intel Xeon).", "search for low forms with the learned potential PET-MAD and D3(BJ), 2 runs (120 to 122 atoms): 1,525 to 2,192 s each on 32 vCPUs (AMD EPYC).", "rev-vdW-DF2 single point in our DFT code, with a search for lower electronic states, 5 runs (120 to 170 atoms): 56 to 210 s each on 16 vCPUs (AMD EPYC, AMD EPYC 9755).", "RPBE single point in our DFT code, with a search for lower electronic states, 5 runs (120 to 170 atoms): 35 to 134 s each on 16 vCPUs (AMD EPYC, AMD EPYC 9755).", "HSE06-D3(BJ) single point in our DFT code, with a search for lower electronic states, 4 runs (120 to 170 atoms): 15 to 23 s each on one H100.", "ωB97M-V single point in our DFT code, with a search for lower electronic states, 2 runs (120 to 122 atoms): 31 to 50 s each on one H200.", "ωB97M-V single point in our DFT code, with a search for lower electronic states, 3 runs (122 to 170 atoms): 39 to 48 s each on one H100.", "search for a molecule's low forms with the learned potential OrbMol-v2, 4 runs (2 to 48 atoms): 8 to 198 s each on 8 vCPUs (AMD EPYC, Intel Xeon).", "r²SCAN+rVV10 relaxation of a molecule in our DFT code, with the learned potential OrbMol-v2 choosing the steps, 6 runs (2 to 48 atoms): 13 to 160 s each on 16 vCPUs (AMD EPYC, Intel Xeon).", "r²SCAN+rVV10 single point of a molecule in our DFT code, with a search for lower electronic states, 4 runs (2 to 22 atoms): 32 to 63 s each on 8 vCPUs (AMD EPYC).", "rev-vdW-DF2 single point of a molecule in our DFT code, with a search for lower electronic states, 3 runs (2 to 22 atoms): 18 to 40 s each on 8 vCPUs (AMD EPYC).", "RPBE single point of a molecule in our DFT code, with a search for lower electronic states, 3 runs (2 to 22 atoms): 9 to 18 s each on 8 vCPUs (AMD EPYC).", "HSE06-D3(BJ) single point of a molecule in our DFT code, with a search for lower electronic states (22 atoms): 15 s on one H200.", "ωB97M-V single point of a molecule in our DFT code, with a search for lower electronic states (22 atoms): 21 s on one H200.", "HSE06-D3(BJ) single point in our DFT code, with a search for lower electronic states (122 atoms): 17 s on one H200.", "r²SCAN+rVV10 single point of a molecule in our DFT code, with a search for lower electronic states, 2 runs (48 atoms): 79 to 192 s each on 16 vCPUs (AMD EPYC, Intel Xeon).", "rev-vdW-DF2 single point of a molecule in our DFT code, with a search for lower electronic states (48 atoms): 150 s on 16 vCPUs (Intel Xeon).", "RPBE single point of a molecule in our DFT code, with a search for lower electronic states (48 atoms): 27 s on 16 vCPUs (AMD EPYC).", "HSE06-D3(BJ) single point of a molecule in our DFT code, with a search for lower electronic states (48 atoms): 275 s on 16 vCPUs (Intel Xeon).", "a run of our DFT code that needed more memory (48 atoms): 136 s on 16 vCPUs (Intel Xeon).", "ωB97M-V single point of a molecule in our DFT code, with a search for lower electronic states (48 atoms): 594 s on 32 vCPUs (AMD EPYC 9755).", "HSE06-D3(BJ) single point of a molecule in our DFT code, with a search for lower electronic states, 2 runs (2 to 3 atoms): 17 to 20 s each on 8 vCPUs (AMD EPYC).", "ωB97M-V single point of a molecule in our DFT code, with a search for lower electronic states, 2 runs (2 to 3 atoms): 60 to 66 s each on 8 vCPUs (AMD EPYC).", "r²SCAN+rVV10 single point of the bulk crystal in our DFT code, with a search for lower electronic states (40 atoms): 20 s on 16 vCPUs (AMD EPYC).", "rev-vdW-DF2 single point of the bulk crystal in our DFT code, with a search for lower electronic states (40 atoms): 20 s on 16 vCPUs (Intel Xeon).", "RPBE single point of the bulk crystal in our DFT code, with a search for lower electronic states (40 atoms): 14 s on 16 vCPUs (Intel Xeon).", "HSE06-D3(BJ) single point of the bulk crystal in our DFT code, with a search for lower electronic states (40 atoms): 23 s on one H100.", "ωB97M-V single point of the bulk crystal in our DFT code, with a search for lower electronic states (40 atoms): 45 s on one H200."]}